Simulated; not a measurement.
{"step": "Zr(CH3)Cp2* → Zr(CH3)(Cp)* + (Cp)*", "abbreviations": {"Cp": "cyclopentadienyl, C5H5"}, "face": "D0₂₃-ZrAl₃(110)", "about": "Part of a network of reactions for the thermal atomic layer deposition of ZrAl3 on itself. The slab was cut from the crystal at rev-vdW-DF2's lattice (a = 4.007, c = 17.296 Å), and is 8.6 Å thick, with its lowest 57% of atoms held and Al outermost. In rev-vdW-DF2 it had the lowest surface energy of 26 endings of 5 low-index faces that aren't polar, each in its smallest cell, at chemical potentials midway between those of the film's equilibria with its two neighbouring solids. In rev-vdW-DF2's tests of this slab with Cl, CO and an adatom, a finer k-mesh than the energies' moved an energy of adsorption by up to 0.03 eV (1.9%), a wider cell (where the site was the same) by 0.01 eV (0.7%), and more held layers by 0.05 eV (3.6%), where the percentages are of those energies' mean size. The film is taken to be this form of the crystal, though it may grow in another, or be amorphous.", "method": "Plane-wave PAW DFT in our DFT code. rev-vdW-DF2 made the structures and vibrations, from starts that learned potentials proposed, and r²SCAN+rVV10, optB88-vdW and RPBE are single points on those structures. optB88-vdW is close kin to rev-vdW-DF2, so their agreement shows little, and RPBE has no dispersion, so it binds large fragments too weakly. A star marks what is adsorbed. Each fragment is alone in its cell on a clean face, where a film that grows is crowded and rough. Energies are electronic, with no zero-point energy unless they say so. The slab is Al110Zr30, with its lowest 80 atoms held, in a cell of 2.45 nm² by 27.5 Å, with a dipole correction. Its k-mesh is 2×2 shifted for structures and 2×2 shifted for energies, which are extrapolated from a Gaussian smearing of 0.2 eV. Each energy had a search for lower electronic states. rev-vdW-DF2's also tested for a magnet, and the other methods have spin only where it found one. Wavenumbers are with the slab held still, so by the reduced mass the stretch of a bond to one of its atoms is too low, by up to about half where that atom is much the lighter. Reactants and products are each at their lowest found, and apart, from runs that aren't among those timed here. Atoms count as bonded within 1.22 times the sum of their covalent radii plus 0.1 Å, and hollows of different stacking aren't told apart.", "search": "The learned potential PET-MAD began 32 scans, and refined the lowest, which it also tried at 24 other places. Another learned potential climbed from 32 copies of the lowest tops. A second search began from a low pose of Zr(CH3)Cp2* that DFT had relaxed. DFT tried 1 of the lowest paths, and a lower one may exist. Moves between sites and conformers are taken to be faster than the step. One calculator jumped between all these structures, which is the likely cause of any warning on its trajectory's energy.", "known_errors": ["Against 15 barriers of small molecules on Ru, Rh, Ir and NiAl, derived from measurements (three are those of functionals that match molecular beams, one of them RPBE), the mean absolute error was 0.41 eV (46% of the mean size) in rev-vdW-DF2, 0.50 (55%) in r²SCAN+rVV10, 0.35 (39%) in optB88-vdW and 0.16 (18%) in RPBE. On average rev-vdW-DF2 put the 7 from the gas 0.56 eV (77%) too low, the 5 splittings on the surface 0.29 eV (31%) too low and the 3 recombinations 0.28 eV (22%) too high. In rev-vdW-DF2, 29 differences between them of over 0.2 eV (0.87 on average) were 58% off, and 86% had the right sign. So rev-vdW-DF2 missed our pass mark (0.2 eV and 25%, with differences under 50% off and 85% right in sign). RPBE met it. Trends between faces are barely tested. No measured case had a halogen, a precursor or a large ligand, or was on Mo or a silicide.", "In all 26 whole reactions that were checked against tabulated enthalpies (of metal halides, carbonyls and RuO₄), all four methods put the way from the gaseous precursor to the film too far uphill, by a mean 1.6 to 1.9 eV a molecule (47% to 57% of the mean size). Their spread doesn't show this error, and how it's shared among the steps is unknown.", "A random 162 steps were searched again on PET-MAD alone, about three times as hard and from another seed. In rev-vdW-DF2 its top was over 0.1 eV lower (about 14% of a typical barrier) in 24, and that much higher in 11. Only 10 of the lower ones were converged saddles that lead to the products, and those were at most 0.5 eV lower.", "As a test of the program alone, VASP made r²SCAN+rVV10 single points on the same structures for 1099 steps of smaller fragments without spin. Its barriers differed from our DFT code's by a mean 0.004 eV (0.6% of their mean size), and by at most 0.03."], "outcome": "The top is a saddle that was converged on DFT's forces, with a negative curvature along its mode. DFT relaxations from its two sides gave the structures before and after it. Those could stop at 0.05 eV/Å, so either may be a shelf and no true minimum. The Zr–C distance is already 2.91 Å in the minimum before this saddle, which is past what counts as a bond. DFT also followed that first stretch, and its top lies 0.12 eV lower in rev-vdW-DF2, though that is no converged saddle.", "top_above_the_reactants_eV": {"rev-vdW-DF2": 0.82, "r²SCAN+rVV10": 0.82, "optB88-vdW": 0.87, "RPBE": 0.98, "range": "0.16 eV, 18% of their mean size (0.05 eV without RPBE)"}, "reaction_energy_eV": {"rev-vdW-DF2": -0.37, "r²SCAN+rVV10": -0.44, "optB88-vdW": -0.29, "RPBE": -0.39, "range": "0.15 eV, 40% of their mean size (0.15 eV without RPBE)", "signs": "agree"}, "rates": {"about": "By transition-state theory, at kT/h over the highest in free energy of the top and the two sides, with no tunnelling, diffusion or count of equivalent paths. Where two fragments meet, a constant is per site, and is to be multiplied by both coverages. The adsorbate's atoms vibrate harmonically on a rigid slab, with imaginary modes and those under 50 cm⁻¹ raised to that, which understates the entropy of what is loosely bound.", "°C": [200, 300, 400], "forward": {"rev-vdW-DF2_zero_point_change_to_the_top_eV": -0.08, "rev-vdW-DF2_prefactor_over_the_top_at_300_°C_per_s": "8.5e+12", "log10_rate_constant_per_s": {"rev-vdW-DF2": [5.0, 6.5, 7.5], "r²SCAN+rVV10": [5.0, 6.4, 7.5], "optB88-vdW": [4.5, 6.0, 7.1], "RPBE": [3.3, 5.0, 6.3], "range": [1.7, 1.5, 1.2], "range_without_RPBE": [0.5, 0.5, 0.4]}}, "backward": {"rev-vdW-DF2_zero_point_change_to_the_top_eV": -0.03, "rev-vdW-DF2_prefactor_over_the_top_at_300_°C_per_s": "4.0e+12", "log10_rate_constant_per_s": {"rev-vdW-DF2": [0.3, 2.4, 4.0], "r²SCAN+rVV10": [-0.6, 1.8, 3.4], "optB88-vdW": [0.5, 2.6, 4.1], "RPBE": [-1.7, 0.8, 2.6], "range": [2.2, 1.8, 1.5], "range_without_RPBE": [1.1, 0.8, 0.7]}}}, "in_rev-vdW-DF2": {"apart": {"Zr(CH3)Cp2*": "Zr to 2 Al; C to 1 Al", "Zr(CH3)(Cp)*": "Zr to 5 Al; C to 1 Al", "(Cp)*": "C to 1 Al (×2)"}, "along_the_path": {"before": {"eV_against_the_top_on_the_structures_mesh": -0.12, "parting_Zr1–C10_Å": 2.91, "bonded": "Zr to 4 Al and 1 Zr; C to 1 Al (×5)"}, "top": {"eV_against_the_top_on_the_structures_mesh": 0.0, "parting_Zr1–C10_Å": 3.48, "bonded": "Zr to 3 Al and 1 Zr; C to 1 Al (×3)"}, "after": {"eV_against_the_top_on_the_structures_mesh": -1.07, "parting_Zr1–C10_Å": 5.08, "bonded": "Zr to 5 Al; C to 1 Al (×4)"}}, "at_the_top": {"bonds_to_the_slab_Å": {"Zr1–Al(s)": [2.77, 2.86, 3.21], "Zr1–Zr(s)": [3.2], "C2–Al(s)": [2.14], "C12–Al(s)": [2.28], "C14–Al(s)": [2.28]}, "own_bonds_Å": {"Zr1–C2": 2.51, "C6–C8": 1.41, "C8–C10": 1.4, "C10–C12": 1.43, "C6–C14": 1.42, "C12–C14": 1.46, "Zr1–C16": 2.57, "Zr1–C18": 2.53, "C16–C18": 1.41, "Zr1–C20": 2.49, "C18–C20": 1.42, "Zr1–C22": 2.48, "C20–C22": 1.43, "Zr1–C24": 2.53, "C16–C24": 1.42, "C22–C24": 1.43}, "bader_charge_e": -0.8, "bader_charges_e": {"Zr1": 1.32, "C2": -0.76, "C6": -0.12, "C8": -0.04, "C10": -0.09, "C12": -0.38, "C14": -0.35, "C16": -0.14, "C18": -0.14, "C20": -0.17, "C22": -0.18, "C24": -0.18}, "work_function_eV": {"clean": 4.21, "with_it": 3.84}, "d_band_centre_of_the_bonded_atoms_when_clean_eV": 1.24, "largest_move_of_a_slab_atom_Å": 0.14, "wavenumbers_cm-1": "16i 45 53 57 73 73 96 105 126 144 159 190 226 239 255 283 297 299 366 484 570 580 584 587 602 712 713 732 756 774 786 790 813 816 824 839 857 865 882 973 990 991 994 1037 1044 1051 1057 1098 1105 1188 1229 1239 1312 1340 1347 1355 1372 1383 1404 1408 1415 1433 2882 2927 2987 3071 3088 3099 3107 3117 3121 3129 3131 3136 3144", "structure_Å": "Zr1 0.00 0.00 1.51; C2 1.64 1.76 2.25; H3 0.98 2.34 2.92; H4 2.07 0.91 2.82; H5 2.52 2.41 2.09; C6 -3.57 4.19 2.49; H7 -4.59 4.57 2.57; C8 -3.17 2.85 2.71; H9 -3.84 2.02 2.92; C10 -1.78 2.79 2.58; H11 -1.17 1.91 2.78; C12 -1.27 4.07 2.18; H13 -0.26 4.43 2.36; C14 -2.43 4.96 2.15; H15 -2.36 6.05 2.19; C16 0.17 -2.14 2.91; H17 0.80 -2.97 2.61; C18 0.54 -1.06 3.74; H19 1.53 -0.92 4.18; C20 -0.58 -0.21 3.92; H21 -0.62 0.67 4.55; C22 -1.67 -0.77 3.18; H23 -2.69 -0.39 3.14; C24 -1.20 -1.97 2.55; H25 -1.81 -2.69 2.01; Zr(s) -0.70 0.88 -1.49; Al(s) 1.75 -0.59 -1.12; Al(s) 1.57 1.95 0.12; Al(s) -0.65 -1.91 -0.39; Al(s) -0.80 3.39 0.06; Al(s) -3.31 4.92 0.05"}}, "notes": ["Whatever has over nine atoms other than H is in a wider cell than the rest. Each energy is taken against its own cell's clean slab."], "run_times": ["a search for a fragment's poses with the learned potential PET-MAD (165 atoms): 2,291 s on 16 vCPUs (AMD EPYC).", "a search for a step's saddles with the learned potential PET-MAD, 2 runs (165 atoms): 3,055 to 5,513 s each on 16 vCPUs (AMD EPYC, Intel Xeon).", "rev-vdW-DF2 search for a saddle and its ends in our DFT code, with the learned potential PET-MAD choosing the steps, 4 runs (165 atoms): 766 to 15,223 s each on 16 vCPUs (AMD EPYC, Intel Xeon).", "rev-vdW-DF2 relaxation of a slab in our DFT code (140 atoms): 65 s on 16 vCPUs (AMD EPYC).", "rev-vdW-DF2 single point on a slab in our DFT code, with a search for lower electronic states, 3 runs (140 to 165 atoms): 54 to 2,268 s each on 16 vCPUs (AMD EPYC, Intel Xeon).", "r²SCAN+rVV10 single point on a slab in our DFT code, with a search for lower electronic states, 2 runs (140 to 165 atoms): 318 to 375 s each on 16 vCPUs (Intel Xeon).", "optB88-vdW single point on a slab in our DFT code, with a search for lower electronic states, 2 runs (140 to 165 atoms): 87 to 101 s each on 16 vCPUs (Intel Xeon).", "RPBE single point on a slab in our DFT code, with a search for lower electronic states, 2 runs (140 to 165 atoms): 33 to 92 s each on 16 vCPUs (AMD EPYC, Intel Xeon).", "searches for saddles and their ends with a learned potential, and not DFT (165 atoms): 44 s on one shared H100.", "rev-vdW-DF2 force constants of an adsorbate by finite differences in our DFT code, 5 runs (165 atoms): 881 to 1,662 s each on 16 vCPUs (AMD EPYC, Intel Xeon)."]}